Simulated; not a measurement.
{"formula": "Cd3(SeO3)2Cl2", "space_group": "C2/m", "property": "refractive index and optical absorption", "method": {"name": "r²SCAN by independent particles, moved to HSE06's gap, without excitons, local fields, phonons or spin–orbit coupling", "program": "dft", "known_error": "In our tests on 54 crystals with direct gaps over 1.2 eV, it missed the refractive index measured below the gap by 3% on average, while Abbe numbers were about a quarter too high, and absorption near the edge was often only half the measured."}, "notes": ["Coordinates of k are in the reciprocal axes of the conventional cell.", "The remaining notes are on the crystal's structure and ground state.", "The gap in r²SCAN is typically 20 to 30% too narrow, by our tests."], "structure": {"cell": {"a": 9.851, "b": 6.902, "c": 7.637, "beta": 119.39}, "sites": [["Cd", "2a", 0, 0, 0], ["Cd", "4i", 0.4718, 0, 0.2271], ["Se", "4i", 0.148, 0, 0.73], ["Cl", "4i", 0.2911, 0, 0.3892], ["O", "4i", 0.3443, 0, 0.8784], ["O", "8j", 0.0861, 0.1796, 0.8298]], "relaxed_in": "r²SCAN", "starting_structure": "a calculated one from the Open Quantum Materials Database"}, "values": {"refractive_index_at_long_wavelengths": 1.88, "electronic_permittivity": 3.53, "refractive_index_at_589_nm": 1.92, "refractive_index_at_589_nm_by_polarisation": {"along b": 1.88, "perpendicular to the ab plane": 1.9, "along a": 1.98}, "birefringence_at_long_wavelengths": 0.092, "birefringence_at_589_nm": 0.099, "abbe_number": 32, "onset_of_direct_absorption_at_1_per_μm_eV": 4.59, "onset_above_band_gap_eV": 0.17, "onset_of_direct_absorption_at_10_per_μm_eV": 5.36, "direct_absorption_at_589_nm_per_μm": 0, "efficiency_of_an_ideal_solar_cell_0.5_μm_thick_by_direct_absorption_percent": 0.0}, "ground_state": {"method": "r²SCAN", "program": "dft", "energy_above_hull_meV_per_atom": 23, "magnetic_order": "none"}, "notes_on_the_results": {"notes": ["Every transition is moved up by 0.86 eV, which makes the least direct gap 4.59 eV, as in HSE06. The band gap in HSE06 is 4.42 eV, and without phonons nothing is absorbed between the two.", "The transition across r²SCAN's least direct gap, at a point near k = (0.1, 0, −0.09), is allowed: its Kane energy 2|p|²/m is 1.59 eV, as a mean over polarisations.", "Some polarisation reaches 1 per μm at 4.59 eV, and at 5.02 eV all of them do, a spread of 0.43 eV. The first polarisation lies at 57° from c and the last along b, 90° apart.", "Up to 12 eV, the mean ε₂, smoothed by 0.1 eV, has peaks of 4.5 at 7.0 eV and 3.5 at 11.1 eV.", "The onsets share the error of HSE06's gap. In our tests on crystals other than halides to which it gave 4 to 6 eV, HSE06 missed 14 measured band gaps by 0.4 eV on average, nearly always too narrow, and 28 edges of absorption by as much, either way."]}, "run_times": {"this_property": ["HSE06 single point with band energies (13 atoms, 3×3×3 k-mesh, bands at 7 k-points): 23 s on 16 vCPUs (Intel Xeon).", "r²SCAN single point with independent-particle optics (13 atoms, 75 k-points, 117 bands, k·p interpolation between the k-points): 82 s on 4 vCPUs (Intel Xeon).", "r²SCAN single point with independent-particle optics (13 atoms, 75 k-points, 1 k-point for the optics, 26 empty bands): 24 s on 4 vCPUs (Intel Xeon).", "Together these used 13 vCPU-minutes."]}}